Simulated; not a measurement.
{"formula": "Ra2CuCl6", "space_group": "P2_1/c", "property": "electric field gradients and quadrupole couplings", "method": {"name": "r²SCAN+U+rVV10 (U = 3 eV on Cu)", "program": "dft", "known_error": "In our tests on 74 crystals, none a known magnet or with a U, 83 quadrupole couplings lay typically 10% from the measured ones, but small ones can be far off, and in four salts with nearly degenerate d orbitals Fe's Mössbauer splittings were mostly 1.6 to 3 times too large."}, "notes": ["The gradients are for atoms at rest. Vzz is the tensor's principal value of largest size. A coupling is the size of eQVzz/h, for the isotope's tabulated quadrupole moment Q (Stone, IAEA, INDC(NDS)-0833, 2021). A site's number counts its element's sites in the structure's order.", "We haven't compared a gradient at Ra with measurement, so the known error doesn't cover it.", "The gradients are those of the magnetic state, whose order, uneven filling of the orbitals or slight distortion can give a site a gradient or an asymmetry that the structure's symmetry forbids. Where it makes a site's atoms differ, the largest is given. An NQR line leaves out the hyperfine field of that order, which would split it.", "The values leave out spin–orbit coupling.", "The remaining notes are on the crystal's structure and ground state.", "Nearly all the compounds of Ra from which the hull is built are copies of like elements' compounds, so a missing competing phase is likelier than usual.", "In our tests on five chlorides and bromides, the gap in r²SCAN with a U was up to 1.5 eV too narrow.", "r²SCAN+U+rVV10 can choose the wrong magnetic order, or give one to a crystal that really has none."], "caution": "Some of these results are doubtful; see the notes after them.", "structure": {"cell": {"a": 6.495, "b": 8.265, "c": 11.519, "beta": 122.95}, "sites": [["Ra", "4e", 0.2878, 0.107, 0.7361], ["Cu", "2a", 0, 0, 0], ["Cl", "4e", 0.1646, 0.0093, 0.2341], ["Cl", "4e", 0.2262, 0.692, 0.0448], ["Cl", "4e", 0.3352, 0.1478, 0.033]], "relaxed_in": "r²SCAN+U+rVV10 (U = 3 eV on Cu)", "starting_structure": "a guess, made by putting other elements into another crystal's structure, with its cell estimated from like compounds, by learned potentials and a fit to DFT's volumes"}, "values": {"sites": {"Ra": {"Vzz_1e21_V_per_m2": 8.82, "asymmetry": 0.95}, "Cu": {"Vzz_1e21_V_per_m2": -15.4, "asymmetry": 0.09, "Vzz_axis": "at 89° to its shortest bond (to Cl)", "isotope": "63Cu", "quadrupole_coupling_size_MHz": 81.9, "highest_NQR_line_MHz": 41.0}, "Cl1": {"Vzz_1e21_V_per_m2": 10.5, "asymmetry": 0.15, "isotope": "35Cl", "quadrupole_coupling_size_MHz": 20.8, "highest_NQR_line_MHz": 10.4}, "Cl2": {"Vzz_1e21_V_per_m2": -3.48, "asymmetry": 0.34, "isotope": "35Cl", "quadrupole_coupling_size_MHz": 6.88, "highest_NQR_line_MHz": 3.5}, "Cl3": {"Vzz_1e21_V_per_m2": 9.78, "asymmetry": 0.13, "isotope": "35Cl", "quadrupole_coupling_size_MHz": 19.3, "highest_NQR_line_MHz": 9.69}}}, "ground_state": {"method": "r²SCAN+U+rVV10", "program": "dft", "energy_above_hull_meV_per_atom": 12, "magnetic_order": "ferromagnetic", "kind_of_order_is_decided_in_this_method": false}, "notes_on_the_results": {"notes": ["Among the atoms of Cu, Vzz lies along 2 different directions.", "By Löwdin's projections, Cu's d orbitals hold 9.41 electrons, and dxy + dx²−y² − (dxz + dyz)/2 − dz² is −0.54, with z along the axis of Vzz. These counts move charge from anions to cations, so they compare only between sites with like neighbours, and to about 0.03 electron. A positive imbalance makes Vzz more positive, but uneven p orbitals, which aren't counted, often outweigh it.", "Where the asymmetry is near 1, Vzz's sign and axis say little.", "The remaining notes are on the crystal's structure and ground state.", "Started from a learned potential's guess instead, DFT relaxes the crystal into another form, with space group I4/mmm and 25.40 Å³ per atom, which is 11 meV per atom lower, and which the energy above the hull doesn't count.", "The magnetic order is undecided, since the lowest states are too close to rank with confidence.", "The electrons with a U may settle in several states, and this is the lowest that a search found in this cell."]}, "run_times": {"this_property": ["r²SCAN+U+rVV10 single point with electric field gradients (18 atoms, 72 k-points, spin-polarised): 74 s on 16 vCPUs (Intel Xeon).", "r²SCAN+U+rVV10 single point (18 atoms, 72 k-points, spin-polarised): 87 s on 16 vCPUs (Intel Xeon).", "Together these used 43 vCPU-minutes."]}}